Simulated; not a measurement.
{"formula": "C24H23NO5S", "space_group": "P1", "property": "spin–orbit splittings at the band edges", "method": {"name": "r²SCAN with spin–orbit coupling", "program": "dft", "known_error": "In our tests on 11 semiconductors with no atom heavier than tellurium, r²SCAN's split-off energies were typically 5% under the measured ones (in Carrier and Wei, arXiv:cond-mat/0403409), while its gaps are usually too narrow, and its spin splittings have had only one test against measurement (Sakano et al., arXiv:1205.3005)."}, "notes": ["The bands, and so the gap, were made self-consistent with spin–orbit coupling, with no atom moved.", "Coordinates of k are in the reciprocal axes of the conventional cell.", "The remaining notes are on the crystal's structure and ground state.", "In a crystal of molecules, the gap in r²SCAN+rVV10 was typically 35 to 45% narrower than by G₀W₀ in our tests."], "values": {"r²SCAN_gap_without_the_coupling_eV": 2.33, "r²SCAN_gap_with_the_coupling_eV": 2.33, "valence_top_at": "zone-boundary point k = (0.5, 0, 0.5)", "conduction_bottom_at": "zone-boundary point k = (0.5, 0, 0)", "valence_spin_splitting_meV": 0, "valence_spin_splitting_coefficient_α_eV_Å": "under 0.05", "conduction_spin_splitting_meV": 0, "conduction_spin_splitting_coefficient_α_eV_Å": "under 0.05"}, "structure": {"cell": {"a": 7.767, "b": 8.175, "c": 8.529, "alpha": 77.18, "beta": 74.53, "gamma": 87.46}, "sites": [["C", "1a", 0, 0, 0], ["C", "1a", 0.0007, 0.8272, 0.0626], ["C", "1a", 0.0521, 0.7664, 0.2093], ["C", "1a", 0.054, 0.109, 0.0819], ["C", "1a", 0.0724, 0.5239, 0.6609], ["C", "1a", 0.0802, 0.1378, 0.4986], ["C", "1a", 0.1098, 0.8771, 0.2873], ["C", "1a", 0.1128, 0.0503, 0.2248], ["C", "1a", 0.1427, 0.2712, 0.5705], ["C", "1a", 0.1712, 0.1721, 0.31], ["C", "1a", 0.3394, 0.504, 0.9691], ["C", "1a", 0.4111, 0.5502, 0.0882], ["C", "1a", 0.4322, 0.3763, 0.9049], ["C", "1a", 0.4714, 0.9399, 0.7815], ["C", "1a", 0.5579, 0.4581, 0.1142], ["C", "1a", 0.5914, 0.8839, 0.3497], ["C", "1a", 0.6003, 0.7598, 0.2601], ["C", "1a", 0.6065, 0.844, 0.5131], ["C", "1a", 0.6035, 0.9798, 0.6092], ["C", "1a", 0.6284, 0.5928, 0.3314], ["C", "1a", 0.6329, 0.6768, 0.5845], ["C", "1a", 0.6456, 0.5535, 0.4946], ["C", "1a", 0.6532, 0.4552, 0.2401], ["C", "1a", 0.793, 0.9937, 0.6245], ["H", "1a", 0.044, 0.6324, 0.2615], ["H", "1a", 0.0486, 0.2433, 0.035], ["H", "1a", 0.0548, 0.478, 0.7944], ["H", "1a", 0.1231, 0.018, 0.5614], ["H", "1a", 0.1387, 0.2991, 0.2534], ["H", "1a", 0.1511, 0.8274, 0.4004], ["H", "1a", 0.211, 0.5635, 0.6007], ["H", "1a", 0.2237, 0.5625, 0.9336], ["H", "1a", 0.3157, 0.17, 0.2943], ["H", "1a", 0.3546, 0.6451, 0.1562], ["H", "1a", 0.3367, 0.9238, 0.7707], ["H", "1a", 0.4063, 0.3199, 0.8099], ["H", "1a", 0.4681, 0.0412, 0.8468], ["H", "1a", 0.5081, 0.8253, 0.8576], ["H", "1a", 0.5683, 0.0981, 0.5369], ["H", "1a", 0.5789, 1.0141, 0.2901], ["H", "1a", 0.5954, 0.795, 0.1312], ["H", "1a", 0.6467, 0.6442, 0.7106], ["H", "1a", 0.6691, 0.4248, 0.5501], ["H", "1a", 0.8339, 0.2086, 0.4435], ["H", "1a", 0.9113, 0.7755, 0.8902], ["H", "1a", 0.9545, 0.0476, 0.889], ["H", "1a", 0.9806, 0.6253, 0.6392], ["O", "1a", 0.0235, 0.3921, 0.5925], ["O", "1a", 0.2881, 0.2695, 0.5979], ["O", "1a", 0.7488, 0.3347, 0.2741], ["O", "1a", 0.8549, 0.883, 0.7181], ["O", "1a", 0.9503, 0.7147, 0.9872], ["N", "1a", 0.8888, 0.128, 0.5263], ["S", "1a", 0.606, 0.3117, -0.0101]], "relaxed_in": "r²SCAN+rVV10", "starting_structure": "a measured one from the Crystallography Open Database"}, "ground_state": {"method": "r²SCAN+rVV10", "program": "dft", "energy_above_hull_meV_per_atom": 184, "magnetic_order": "none"}, "notes_on_the_results": {"notes": ["Without the coupling, neither edge is a threefold level that lies clear of the other bands, so no split-off energy is given.", "Spins at the valence edge: the band's two branches lie within 1 meV of each other. Near the zone-boundary point k = (0.5, 0, 0.5) they have no splitting that is linear in k, or one with a coefficient under 0.05 eV Å.", "Spins at the conduction edge: the band's two branches lie within 1 meV of each other. Near the zone-boundary point k = (0.5, 0, 0) they have no splitting that is linear in k, or one with a coefficient under 0.05 eV Å.", "The remaining notes are on the crystal's structure and ground state.", "Its volume ends 8% smaller than in the measured structure from which it began. The calculation leaves out thermal and zero-point expansion."]}, "run_times": {"this_property": ["r²SCAN single point, 2 runs (54 atoms): 7 s (18 k-points) and 32 s (96 k-points) on 16 vCPUs.", "r²SCAN single point with band energies, 2 runs (54 atoms, 18 k-points): 23 s (bands at 88 k-points) and 27 s (bands at 68 k-points) on 16 vCPUs (AMD EPYC).", "r²SCAN+SOC single point with band energies (54 atoms, 18 k-points, with a search for the band edges over many further k-points): 2.0 min on 16 vCPUs (Intel Xeon).", "Together these used 57 vCPU-minutes."]}}